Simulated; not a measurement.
{"formula": "Bi2IrS4Br", "space_group": "C2/m", "property": "spin–orbit splittings at the band edges", "method": {"name": "r²SCAN with spin–orbit coupling", "program": "dft", "known_error": "In our tests on 11 semiconductors with no atom heavier than tellurium, r²SCAN's split-off energies were typically 5% under the measured ones (in Carrier and Wei, arXiv:cond-mat/0403409), while its gaps are usually too narrow, and its spin splittings have had only one test against measurement (Sakano et al., arXiv:1205.3005)."}, "notes": ["The bands, and so the gap, were made self-consistent with spin–orbit coupling, with no atom moved.", "The crystal has an inversion, which with time reversal keeps every level twofold, so no band's spins are split.", "Coordinates of k are in the reciprocal axes of the conventional cell."], "caution": "The crystal's structure or ground state is in some doubt; see the notes after the results.", "values": {"r²SCAN_gap_without_the_coupling_eV": 0.89, "r²SCAN_gap_with_the_coupling_eV": 0.81, "valence_top_at": "zone-boundary point k = (1, 0, −0.5)", "conduction_bottom_at": "Γ", "valence_spin_splitting_meV": 0, "valence_spin_splitting_coefficient_α_eV_Å": 0, "conduction_spin_splitting_meV": 0, "conduction_spin_splitting_coefficient_α_eV_Å": 0}, "structure": {"cell": {"a": 11.306, "b": 3.752, "c": 10.098, "beta": 115.67}, "sites": [["Bi", "4i", 0.184, 0, 0.7606], ["Ir", "2a", 0, 0, 0], ["S", "4i", 0.1555, 0, 0.2525], ["S", "4i", 0.3833, 0, 0.0343], ["Br", "2d", 0, 0.5, 0.5]], "relaxed_in": "r²SCAN+rVV10", "starting_structure": "a calculated one from the Open Quantum Materials Database"}, "ground_state": {"method": "r²SCAN+rVV10", "program": "dft", "energy_above_hull_meV_per_atom": 57, "magnetic_order": "none"}, "notes_on_the_results": {"notes": ["Without the coupling, neither edge is a threefold level that lies clear of the other bands, so no split-off energy is given.", "The remaining notes are on the crystal's structure and ground state.", "In our tests on compounds of Rh, Ir, Pd, Pt or Au with oxygen or a halogen, so narrow a gap in r²SCAN+rVV10 was typically 45 to 65% narrower than HSE06's, which may itself be too wide."]}, "run_times": {"this_property": ["r²SCAN single point, 2 runs (8 atoms): 8 s (48 k-points) and 21 s (200 k-points) on 4 vCPUs (Intel Xeon).", "r²SCAN single point with band energies (8 atoms, 135 k-points, bands at 182 k-points): 15 s on 16 vCPUs (Intel Xeon).", "r²SCAN single point with band energies (8 atoms, 135 k-points, bands at 36 k-points): 13 s on 4 vCPUs (Intel Xeon).", "r²SCAN+SOC single point with band energies (8 atoms, 100 k-points, with a search for the band edges over many further k-points): 18 s on 16 vCPUs (Intel Xeon).", "Together these used 12 vCPU-minutes."]}}